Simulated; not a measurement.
{"formula": "BaRh6Ga12", "space_group": "R-3m", "property": "orbital make-up of the electronic states", "method": {"name": "r²SCAN, with Löwdin's projections of the states", "program": "our DFT code", "known_error": "In our tests on 61 crystals, our DFT code and VASP agreed within 0.05 eV on a centre and 1 point on a share nine times in ten, but another choice of orbitals often changes a share by 10 to 60% of itself, and typically moves a centre by 0.1 eV, or by 0.3 for an early metal's d and 0.7 for a metal's p."}, "notes": ["Our DFT code projects the states on free atoms' orbitals, made orthogonal by Löwdin's method, and our own script averages over energy, so counts and shares are approximate.", "A shell's centre is the mean energy of the middle 80% of its filled states, over all its element's atoms, and its marks are the means around their 10% and 90% points. Its count includes its share of the bonds, so a formally empty shell has one too.", "Energies are from the Fermi level, and states are counted down to −12 eV, or −17 for Ba 5p, Ga 4s and Ga 4p. A shell may have gaps between its marks, so its centre is a mean and needn't be a level. Weight in a distant band can pull a mark far out, and the centre too.", "Densities of states are of both spins, and are converged to about 5%, except beside narrow peaks and in dips. Those at the Fermi level are averaged over about 0.1 eV, so beside a steep edge they take in its tail.", "The rest of the states lies in shells that aren't named, such as most elements' outer s, or in no orbital, as between the atoms. Most metals' empty p shells aren't projected on, so their neighbours' counts and shares take in part of that weight.", "The empty d shell of Ba is projected on for the shares, and not for the counts.", "The d shell of Ba is wide enough to take in part of the neighbours' states, so its weight at the Fermi level can be too high.", "These states are calculated without spin–orbit coupling, which would split Ba 5p."], "values": {"filled_shells": {"Ba 5p": {"electrons_per_atom": 5.9, "centre_eV": -13.79, "lower_mark_eV": -13.9, "upper_mark_eV": -12.9}, "Rh 4d": {"electrons_per_atom": 8.4, "centre_eV": -2.59, "lower_mark_eV": -4.8, "upper_mark_eV": -1.1}, "Ga 4s": {"electrons_per_atom": 1.1, "centre_eV": -6.55, "lower_mark_eV": -9.5, "upper_mark_eV": -2.3}, "Ga 4p": {"electrons_per_atom": 2.0, "centre_eV": -3.6, "lower_mark_eV": -8.2, "upper_mark_eV": -0.6}}, "states_at_the_fermi_level_per_eV_per_atom": 0.26, "mean_states_per_eV_per_atom_in_ranges_from_the_fermi_level": {"−1.5 to 0 eV": 0.57, "−0.3 to 0 eV": 0.36, "0 to 0.3 eV": 0.22, "0 to 1.5 eV": 0.25}, "shares_at_the_fermi_level_percent": {"Ga 4p": 52, "Rh 4d": 30, "Ga 4s": 9, "Ba 5d": 5, "the rest": 5}, "states_at_the_fermi_level_per_eV_per_atom_of_its_element": {"Ba 5d": 0.23, "Rh 4d": 0.24, "Ga 4s": 0.035, "Ga 4p": 0.21}}, "structure": {"cell": {"a": 11.382, "c": 8.653}, "sites": [["Ba", "3a", 0, 0, 0], ["Rh", "18h", 0.1374, 0.8626, 0.5907], ["Ga", "18g", 0.3829, 0, 0.5], ["Ga", "18h", 0.0948, 0.9052, 0.3211]], "relaxed_in": "r²SCAN", "starting_structure": "a calculated one from the Alexandria database"}, "ground_state": {"method": "r²SCAN", "program": "our DFT code", "energy_above_hull_meV_per_atom": 20, "magnetic_order": "none"}, "notes_on_the_results": {"notes": ["Within 1.5 eV of the Fermi level the density of states, per eV and atom and averaged over about 0.1 eV, is highest (0.85) at −1.05 eV. Within 1.5 eV of the Fermi level it is lowest (0.19) at +1.05 eV."]}, "run_times": {"this_property": ["Our DFT code, r²SCAN single point with density of states, 2 runs (19 atoms, 6×6×6 k-mesh, 10×10×10 k-mesh for the density of states): 40 to 52 s each on 16 vCPUs (AMD EPYC).", "Of these, the runs added for the analysis of the shells (methods run: r²SCAN) used 11 vCPU-minutes.", "Of these, the runs added for the analysis of the Fermi level (methods run: r²SCAN) used 14 vCPU-minutes.", "A calculation may also rest on runs that weren't added for it."]}}